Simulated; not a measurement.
{"formula": "Sr2CoIrO6", "space_group": "P-1", "property": "relaxed structure and formation energy", "method": {"name": "r²SCAN+U (U = 2.3 eV on Co)", "program": "dft", "known_error": "On oxides and halides with a U in our tests, it missed measured formation enthalpies by 0.03 eV per atom and volumes by 1% on average. Its competing phases and elements may have used any of our builds. Put on one zero, their energies agreed within 0.13 meV per atom in nine of ten, but about one magnetic run in fifty ended in another state."}, "notes": ["A learned potential took the relaxation's first steps, and DFT finished it. No distortion of lower symmetry was looked for, except any that an order of spins or orbitals brings, so the crystal may be unstable against one.", "The values with spin–orbit coupling rest on a further run, with no atom moved and the spins started along c. All the others leave it out.", "The hull is built from a list of measured and predicted phases of these elements, in the same method. Most of those were relaxed by a learned potential and then loosely by DFT, which in a few left the potential's cell as it was.", "The energies of the metals with a U, and of O₂, F₂ and Cl₂, each have a shift that is fitted to measured formation enthalpies.", "A label such as O1 counts that element's sites, in the structure's order.", "The formation energy is relative to fcc Sr (ferromagnetic in r²SCAN, unlike the real metal; the moments lower that metal by about 8 meV per Sr atom), Co's fitted energy, fcc Ir and O₂'s fitted energy.", "Its gap is called direct or indirect in the zone of the magnetic cell, which is twice as large as the crystal's primitive cell and folds its bands.", "With spin–orbit coupling a gap in r²SCAN+U is usually too narrow, so it needn't be nearer the real one than the gap without.", "The magnetic orders were compared without spin–orbit coupling, which is strong on Ir, and can change which is lowest.", "r²SCAN+U can choose the wrong magnetic order, or give one to a crystal that really has none."], "caution": "Some of these results are doubtful; see the notes after them.", "structure": {"cell": {"a": 5.558, "b": 5.578, "c": 5.565, "alpha": 59.8, "beta": 61.1, "gamma": 60.28}, "sites": [["Sr", "2i", 0.253, 0.2493, 0.2485], ["Co", "1a", 0, 0, 0], ["Ir", "1h", 0.5, 0.5, 0.5], ["O", "2i", 0.1966, 0.7323, 0.3171], ["O", "2i", 0.285, 0.7167, 0.7659], ["O", "2i", 0.2963, 0.2211, 0.7736]], "relaxed_in": "r²SCAN+U (U = 2.3 eV on Co)", "before_relaxation": {"source": "a calculated one, made by putting other elements into a structure from the Materials Project or the Crystallography Open Database and relaxing it with the learned potential PET-OMat", "space_group": "P-1", "cell": {"a": 5.617, "b": 5.618, "c": 5.619, "alpha": 60.23, "beta": 60.77, "gamma": 60.46}, "sites": [["Sr", "2i", 0.2541, 0.2505, 0.2454], ["Co", "1a", 0, 0, 0], ["Ir", "1h", 0.5, 0.5, 0.5], ["O", "2i", 0.1937, 0.7375, 0.3218], ["O", "2i", 0.2841, 0.7027, 0.7816], ["O", "2i", 0.3024, 0.2126, 0.7681]]}}, "values": {"formation_energy_eV_per_atom": -2.032, "energy_above_hull_meV_per_atom": 0, "band_gap_eV": 0.65, "gap_is_direct": false, "least_direct_gap_eV": 0.86, "density_g_per_cm3": 7.05, "volume_Å3_per_atom": 12.3, "magnetic_order": "antiferromagnetic", "kind_of_order_is_decided_in_this_method": true, "net_moment_μB_per_formula_unit": 0.0, "formation_energy_with_spin_orbit_eV_per_atom": -2.041, "band_gap_with_spin_orbit_eV": 0.5, "dimensions_of_bonding": 3, "is_polar": false, "nearest_neighbours_Å": {"Ir–O": 1.93, "Co–O": 2.03, "Sr–O": 2.5}, "neighbours": {"Sr": "11 O at 2.50 to 3.02 Å [1 more O at 3.16 Å]", "Co": "6 O (2 at 2.03 and 4 at 2.07 Å) [CoO₆ octahedron]", "Ir": "6 O at 1.93 Å [IrO₆ octahedron]", "O1": "1 Ir at 1.93 Å, 1 Co at 2.03 Å (Ir–O–Co 160°) and 3 Sr (1 at 2.50, 1 at 2.75 and 1 at 2.87 Å)", "O2": "1 Ir at 1.93 Å, 1 Co at 2.07 Å (Ir–O–Co 169°) and 4 Sr at 2.63 to 2.94 Å", "O3": "1 Ir at 1.93 Å, 1 Co at 2.07 Å (Ir–O–Co 164°) and 4 Sr (2 at 2.59 to 2.61 and 2 at 2.97 to 3.02 Å)"}, "shortest_distances_of_other_pairs_Å": {"Sr–Ir": 3.39, "Sr–Co": 3.4, "Sr–Sr": 3.89, "Co–Ir": 3.9}, "lowest_mixture_of_other_formulas": [{"formula": "Sr3IrO6", "space_group": "P1", "share_of_atoms": 0.417, "formation_energy_eV_per_atom": -2.394, "structure_is_by_analogy": true}, {"formula": "Co3O4", "space_group": "Fd-3m", "share_of_atoms": 0.233, "formation_energy_eV_per_atom": -1.309, "structure_is_from": "the Materials Project"}, {"formula": "Sr2Ir2O7", "space_group": "Imma", "share_of_atoms": 0.183, "formation_energy_eV_per_atom": -1.869, "structure_is_by_analogy": true}, {"formula": "Sr5Ir3O12", "space_group": "P-62m", "share_of_atoms": 0.167, "formation_energy_eV_per_atom": -2.168, "structure_is_by_analogy": true}], "energy_above_that_mixture_meV_per_atom": -25}, "notes_on_the_results": {"notes": ["Through its 11 O, Sr shares faces with 4 Sr, 3 Co and 3 Ir, edges with 2 Sr, 1 Co and 1 Ir, and corners with 10 Sr. Through its 6 O, Co shares faces with 6 Sr, edges with 2 Sr, and corners with 6 Ir. Through its 6 O, Ir shares faces with 6 Sr, edges with 2 Sr, and corners with 6 Co.", "Another structure of this formula, one from OQMD in space group C2/m, lies 3 meV per atom above the crystal, which counts as a tie, and has nearly the same volume.", "Occupations of the d shells' natural orbitals, out of 1 for each spin, with U = 2.3 eV on Co: Co, majority 1.00 × 2, 0.99, 0.98 × 2 and minority 0.97, 0.94, 0.13, 0.12, 0.07.", "The electrons with a U may settle in several states, and this is the lowest that a search found in this cell.", "The crystal has moments on Ir, which has no U, and in our tests on such compounds the gap in r²SCAN+U was typically a third of HSE06's."]}, "run_times": {"relaxation_and_ground_state": ["r²SCAN+U single point, 12 runs: from 12 s (10 atoms, 5×5×5 k-mesh, light settings) to 28 s (10 atoms, 4×4×4 k-mesh, spin-polarised) on 4 vCPUs (AMD EPYC), summing to 4.4 min.", "r²SCAN+U single point, 14 runs (spin-polarised): from 10 s (10 atoms, 144 k-points, light settings) to 41 s (20 atoms, 72 k-points, light settings) on 16 vCPUs, summing to 4.1 min.", "r²SCAN+U search for the lowest filling of the orbitals, 2 runs (spin-polarised, light settings): 25 s (20 atoms, 12 k-points) and 96 s (10 atoms, 3×3×3 k-mesh) on 4 vCPUs (AMD EPYC).", "r²SCAN+U relaxation, 10 runs: from 21 s (10 atoms, 180 k-points, 9 steps) to 2.3 min (10 atoms, 7×7×7 k-mesh, spin-polarised, 17 steps) on 16 vCPUs, summing to 12 min.", "r²SCAN+U single point with band energies, 3 runs (20 atoms, spin-polarised): from 14 s (60 k-points, bands at 12 k-points) to 60 s (224 k-points, bands at 275 k-points) on 16 vCPUs (AMD EPYC), summing to 2.1 min.", "r²SCAN+U+SOC single point with band energies, 2 runs (20 atoms, 60 k-points): 68 s (bands at 12 k-points) and 71 s (with a search for the band edges over many further k-points) on 16 vCPUs (AMD EPYC).", "Together these used 5.8 vCPU-hours."]}}